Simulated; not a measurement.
{"formula": "AuScSnS3", "space_group": "Cmcm", "property": "lattice thermal conductivity", "of": {"temperature_K": 600}, "method": {"name": "the phonons' Boltzmann equation with three-phonon, four-phonon and isotope scattering, and wave-like tunnelling between branches, on forces from r²SCAN", "program": "The DFT code, phono3py 4.13 and FourPhonon 1.3, with our own scripts for the force constants", "known_error": "In our tests near 300 K, some in PBEsol, crystals that were too anharmonic for this method or had imaginary modes came out at 0.3 to 4 times the measured value."}, "notes": ["The crystal is taken as perfectly ordered, and any mixing of its elements on one kind of site, as in a solid solution, would usually lower the conductivity, and greatly if their masses differ widely.", "An element's sites are numbered in the order in which the structure lists them.", "Wavevectors q are in the reciprocal axes of the conventional cell. After ≡ comes the shortest equivalent one.", "The values leave out spin–orbit coupling."], "caution": "Some of these results are doubtful; see the notes after them.", "structure": {"cell": {"a": 3.824, "b": 14.033, "c": 10.024}, "sites": [["Au", "4c", 0, 0.3418, 0.25], ["Sc", "4a", 0, 0, 0], ["Sn", "4c", 0, 0.6839, 0.25], ["S", "4c", 0, 0.0511, 0.25], ["S", "8f", 0, 0.3751, 0.0217]], "relaxed_in": "r²SCAN", "starting_structure": "a calculated one from the Open Quantum Materials Database"}, "values": {"conductivity_W_per_m_K": null}, "ground_state": {"method": "r²SCAN", "program": "dft", "energy_above_hull_meV_per_atom": 39, "magnetic_order": "none"}, "notes_on_the_results": {"notes": ["The conductivity isn't settled, since in displacements as large as thermal motion's at 600 K the cubic forces are 32.9% of the harmonic ones, and we trust force constants of the lattice at rest only up to 30%. The fitted force constants give no imaginary phonon.", "Its phonons' widths are on average 14.6% of their frequencies, where we trust this perturbation theory only up to 8%. Without four-phonon scattering, whose calculated rates are unsure once they are so high, the mean width would be 8.0%. The solution itself came to 0.78 W/(m K), as a mean over directions. That and the figures below may be far off, and count as no values. In our tests, crystals that were too anharmonic mostly came out at 0.4 to 0.9 times their measured conductivities, but CuI at 4 times. The force constants were fitted to the forces in 118 randomly displaced supercells, with Born charges found by perturbation theory with r²SCAN.", "By direction, the solution came to 0.78 W/(m K) along a, 0.39 along b and 1.17 along c.", "The heat capacity is 1.81 MJ/(m³ K). In displacements as large as classical thermal motion's, the cubic forces are 33% of the harmonic ones. The strongest bonds set that figure, which says little of a loosely held atom. Over all the modes, most of which carry little heat, the phonons' widths are on average 14.6% of their frequencies, and would be 8.0% without four-phonon scattering. Four-phonon collisions make 30% of the scattering of those that carry the heat.", "Half of the heat is carried by phonons below 85 cm⁻¹, and nine tenths below 213, in a spectrum that reaches 362. Half is carried by free paths of over 1.8 nm, in modes that hold 3.1% of the heat capacity. Half is carried by phonons that are faster than 2.0 km/s, and half by those that live longer than 0.57 ps. These medians follow whichever modes still carry the heat, so more scattering can raise them. Those figures are of the mean over directions. In the worst one, half of the heat is carried by modes that hold 0.06% of the heat capacity, and the carriers' velocities have a median component that way of 1.5 km/s, and their lifetimes a median of 11 ps. In the best, those are 1.4%, 2.0 km/s and 0.48 ps.", "By frequency, in steps of 50 cm⁻¹ from zero, the shares of the heat are 41, 13, 12, 20, 7 and 4%, with 2% above 300. By branch, counted from the lowest at each wavevector, the first 6 carry 13, 22, 2, 3, 1 and 1%, and the other 30 together 57%.", "These are the 8 modes with the largest shares of the heat on this mesh of 750 wavevectors, each with its number of equivalent wavevectors, its frequency, speed and lifetime, and their joint share: branch 2 at q = (0, 0, 1/5), ×2, 14 cm⁻¹, 2.0 km/s, 110 ps, 7.8%; branch 2 at q = (0, 1/5, 1/5), ×4, 18 cm⁻¹, 2.1 km/s, 22 ps, 2.4%; branch 1 at q = (0, 1/5, 0), ×2, 8 cm⁻¹, 1.7 km/s, 74 ps, 2.2%; branch 1 at q = (0, 0, 1/5), ×2, 12 cm⁻¹, 1.8 km/s, 35 ps, 2.0%; branch 2 at q = (1/15, 1/5, 0), ×4, 15 cm⁻¹, 1.8 km/s, 25 ps, 1.8%; branch 2 at q = (1/15, 0, 0), ×2, 14 cm⁻¹, 2.3 km/s, 18 ps, 1.4%; branch 2 at q = (0, 1/5, 0), ×2, 11 cm⁻¹, 2.2 km/s, 24 ps, 1.3%; branch 1 at q = (1/15, 1/5, 1/5), ×8, 19 cm⁻¹, 1.7 km/s, 9.3 ps, 1.2%. The modes nearest Γ also stand for the longer waves that the mesh misses, so their shares, and those of the lowest frequencies, depend on the mesh. The four-phonon rates are sampled at random, so the lifetime and share of a mode that is scattered mostly that way can be far off.", "It would be 47% higher without four-phonon scattering, the same with one isotope of each element, and the same by relaxation times. Tunnelling between modes gives 30% of it, or 0.23 W/(m K), which is left out of the shares of the heat above. Our own correction for the longest sound waves, which phono3py's mesh samples poorly, gives 7% of the conductivity. In grains of 100 nm, whose walls scatter every phonon, it is 0.70 W/(m K), or 90% as much. That includes 0.23 W/(m K) of tunnelling, which was calculated again with the walls' scattering added to the modes' widths. Of the heat in those grains, tunnelling aside, half is carried below 120 cm⁻¹ and nine tenths below 227, and the lowest three branches carry 27%. With tunnelling, the conductivity within such a grain is 0.75 W/(m K) along a, 0.33 along b and 1.02 along c. Tunnelling isn't calculated again for the mean values without four-phonon scattering and with one isotope of each element, but is held at 0.23 W/(m K).", "By the fitted force constants, the lowest optical mode at Γ is 23 cm⁻¹, with 51% of its kinetic energy on Sn, 23% on Sc and 17% on S (15% on S2); and the lowest mode of the waves that double the cell, at the zone-boundary point q = (1, 0, 0) ≡ (0, 1, 0), is 26 cm⁻¹, with 31% of its kinetic energy on Sc, 28% on Au, 22% on S (17% on S2) and 20% on Sn. Under 40 cm⁻¹ the fit can be off by tens of cm⁻¹, and can hide a weak instability. A mode can be low because its atoms are heavy, so these shares needn't show which atom is held most loosely.", "At 600 K its phonons are strongly damped. Heat then also shifts their frequencies, which is left out, and can change the value by a third or more.", "A separate calculation of its harmonic spectrum, by frozen waves, found no imaginary mode at its own wavevectors.", "The remaining notes are on the crystal's structure and ground state.", "At its size, the gap in r²SCAN is typically 20 to 40% too narrow, by our tests, and can be under half the real one."]}, "run_times": {"this_property": ["Drawing of randomly displaced supercells: 1 s on 4 vCPUs (AMD EPYC).", "r²SCAN single point, 104 runs: from 7 s (36 atoms, 10 k-points) to 57 s (60 atoms, 24 k-points) on 16 vCPUs, summing to 28 min.", "r²SCAN single point, 18 runs: from 23 s (36 atoms, 2×2×2 k-mesh) to 29 s (48 atoms, 5 k-points) on 4 vCPUs (Intel Xeon), summing to 7.7 min.", "r²SCAN DFPT permittivity and Born charges with their ground state (12 atoms, 96 k-points, 324-point k-mesh for the density and further k-points of its own for the field's response): 76 s on 16 vCPUs (Intel Xeon).", "phono3py and FourPhonon, phonon Boltzmann transport with three-phonon scattering and randomly sampled four-phonon processes, after a fit of force constants to given forces (12 atoms, 750 three-phonon q-points): 5.5 min on 16 vCPUs (Intel Xeon).", "Together these used 9.8 vCPU-hours."]}}